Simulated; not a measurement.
{"formula": "Rb3Nb2AsSe11", "space_group": "Cc", "property": "relaxed structure and ground state", "method": {"name": "rev-vdW-DF2", "program": "VASP 6.6.1", "in_general": "The crystal is relaxed with density functional theory in VASP, a plane-wave PAW code, using rev-vdW-DF2, a nonlocal van der Waals functional, with spin. DFT starts from a learned potential's guess (PET-MAD or PET-OMat) where that lies near the starting structure, and from the starting structure too where the guess goes far. A few collinear magnetic orders are tried wherever a moment survives, and the relaxation keeps the starting symmetry unless such an order lowers it. All this is at 0 K, for perfectly ordered crystals, without zero-point energy, spin–orbit coupling or a Hubbard U. VASP gives the energies, forces and stresses, and our own optimiser moves the atoms and the cell, with the stress corrected for the finite cutoff."}, "structure": {"cell": {"a": 15.054, "b": 13.266, "c": 10.003, "beta": 99.33}, "sites": [["Rb", "4a", 0, 0.0699, 0], ["Rb", "4a", 0.1112, 0.4203, 0.7573], ["Rb", "4a", 0.2482, 0.0745, 0.6651], ["Nb", "4a", 0.1997, 0.2287, 0.2712], ["Nb", "4a", 0.3812, 0.2987, 0.0835], ["As", "4a", 0.4648, 0.1623, 0.8134], ["Se", "4a", 0.0342, 0.1674, 0.6681], ["Se", "4a", 0.0867, 0.3124, 0.0792], ["Se", "4a", 0.1173, 0.3428, 0.4316], ["Se", "4a", 0.1285, 0.0798, 0.3307], ["Se", "4a", 0.2049, 0.207, 0.0101], ["Se", "4a", 0.2943, 0.4666, 0.0253], ["Se", "4a", 0.3043, 0.4058, 0.252], ["Se", "4a", 0.3295, 0.2525, 0.4792], ["Se", "4a", 0.3689, 0.1619, 0.2874], ["Se", "4a", 0.3947, 0.3255, 0.8246], ["Se", "4a", 0.3896, 0.1034, 0.0043]], "relaxed_in": "rev-vdW-DF2", "starting_structure": "a measured one from the Crystallography Open Database", "before_relaxation": {"space_group": "Cc", "cell": {"a": 15.111, "b": 13.242, "c": 10.041, "beta": 99.77}, "sites": [["Rb", "4a", 0, 0.0679, 0], ["Rb", "4a", 0.1149, 0.4234, 0.7541], ["Rb", "4a", 0.2502, 0.0785, 0.6734], ["Nb", "4a", 0.2013, 0.2259, 0.2726], ["Nb", "4a", 0.3851, 0.2929, 0.0881], ["As", "4a", 0.4683, 0.157, 0.822], ["Se", "4a", 0.0344, 0.1689, 0.6731], ["Se", "4a", 0.0906, 0.3072, 0.0764], ["Se", "4a", 0.1208, 0.3407, 0.4305], ["Se", "4a", 0.131, 0.0796, 0.3308], ["Se", "4a", 0.2054, 0.2043, 0.0143], ["Se", "4a", 0.2986, 0.4602, 0.025], ["Se", "4a", 0.3064, 0.4039, 0.2467], ["Se", "4a", 0.3319, 0.2492, 0.4788], ["Se", "4a", 0.3697, 0.1599, 0.2932], ["Se", "4a", 0.3976, 0.3171, 0.8299], ["Se", "4a", 0.4001, 0.0993, 0.0108]]}}, "values": {"volume_Å3_per_atom": 28.99, "density_g_per_cm3": 4.67, "formation_energy_eV_per_atom": -0.745, "band_gap_eV": 1.08, "least_direct_gap_eV": 1.16, "magnetic_order": "none"}, "measured": ["Measured at an unlisted temperature: a = 15.111 Å, b = 13.242 Å, c = 10.041 Å and β = 99.77° (Do and Kanatzidis, Journal of Alloys and Compounds 381, 41, 2004; COD 1536471). The relaxed volume is 0.5% smaller. In the measured cell, the relaxed fractional coordinates put every atom within 0.13 Å of its measured place. One Se atom's nearest Se in the measured crystal lies at 2.37 Å, and in the relaxed one those two lie 2.45 Å apart. Either the calculation or the measurement may be at fault, since published coordinates are often much less sure than the cell."], "notes_on_the_results": {"notes": ["Relaxed Rb₃Nb₂AsSe₁₁: space group Cc, 34 atoms in the primitive cell, 28.99 Å³ per atom, 4.67 g/cm³", "Neighbours: Rb1 has 11 Se at 3.41 to 4.08 Å [1 more Se at 4.44 Å]. Rb2 has 10 Se at 3.43 to 3.96 Å and 1 As at 3.99 Å [1 more Se at 4.16 Å]. Rb3 has 10 Se at 3.34 to 4.17 Å and 1 As at 3.55 Å [2 more Se at 4.53 to 4.60 Å]. Nb1 has 7 Se at 2.37 to 2.85 Å [distorted NbSe₇ pentagonal bipyramid]. Nb2 has 7 Se at 2.36 to 2.90 Å [distorted NbSe₇ pentagonal bipyramid]. As has 3 Se (1 at 2.41, 1 at 2.42 and 1 at 2.50 Å) and 2 Rb at 3.55 and 3.99 Å. Se1 and Se4 have 1 Nb at 2.36 to 2.37 Å and 4 Rb at 3.34 to 3.68 Å. Se2 has 1 Se at 2.45 Å, 1 Nb at 2.60 Å (Se–Se–Nb 63°) and 3 Rb (1 at 3.51, 1 at 3.60 and 1 at 3.96 Å). Se3 has 1 As at 2.41 Å, 1 Nb at 2.66 Å (As–Se–Nb 101°) and 2 Rb at 3.43 and 3.59 Å. Se5 has 1 Se at 2.45 Å, 2 Nb at 2.64 and 2.90 Å and 4 Rb at 3.57 to 4.06 Å. Se6 and Se8 have 1 Se at 2.39 to 2.42 Å, 1 Nb at 2.60 to 2.63 Å (Se–Se–Nb 63 to 64°) and 2 Rb at 3.36 to 3.57 Å. Se7 and Se9 have 1 Se at 2.39 to 2.42 Å, 2 Nb at 2.61 to 2.85 Å and 2 Rb at 3.55 to 3.87 Å. Se10 and Se11 have 1 As at 2.42 to 2.50 Å, 1 Nb at 2.65 to 2.72 Å (As–Se–Nb 88 to 92°) and 3 Rb at 3.71 to 4.17 Å. The shortest Nb–Nb distance is 3.68 Å.", "Formation energy: −0.745 eV per atom, from bcc Rb (space group Im-3m), bcc Nb (space group Im-3m), grey As (space group R-3m) and trigonal Se (space group P3_121).", "Magnetism: no moments survive from a start with parallel spins.", "Band gap (rev-vdW-DF2): 1.08 eV, indirect, from Γ to a point near k = (0.88, 0.06, −0.54). The least direct gap is 1.16 eV, at a point near k = (0.73, 0, 0.41). Here k is in the reciprocal axes of the conventional cell."]}, "run_times": {"this_calculation": ["The learned potential PET-MAD, first guess at the structure, which DFT may not use (34 atoms): 11 s on 4 vCPUs (AMD EPYC).", "VASP, rev-vdW-DF2 single point, 2 runs (34 atoms): 5.6 min (24 k-points) and 10 min (9 k-points, spin-polarised, light settings) on 32 vCPUs (AMD EPYC).", "The learned potential PET-OMat, finite-difference Hessian to precondition DFT's relaxation (34 atoms): 15 s on 4 vCPUs (Intel Xeon).", "VASP, rev-vdW-DF2 relaxation (34 atoms, 9 k-points, 6 steps): 13 min on 32 vCPUs (AMD EPYC).", "VASP, rev-vdW-DF2 single point with band energies (34 atoms, 12 k-points, bands at 129 k-points): 31 min on 32 vCPUs (AMD EPYC).", "Together these used 32 vCPU-hours."]}}